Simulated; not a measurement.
{"formula": "C20H14Cl6Hg3N4", "space_group": "P-1", "property": "orbital make-up of the electronic states", "method": {"name": "r²SCAN+rVV10, with Löwdin's projections of the states", "program": "our DFT code", "known_error": "In our tests on 61 crystals, our DFT code and VASP agreed within 0.05 eV on a centre and 1 point on a share nine times in ten, but another choice of orbitals often changes a share by 10 to 60% of itself, and typically moves a centre by 0.1 eV, or by 0.3 for an early metal's d and 0.7 for a metal's p."}, "notes": ["Our DFT code projects the states on free atoms' orbitals, made orthogonal by Löwdin's method, and our own script averages over energy, so counts and shares are approximate.", "A shell's centre is the mean energy of the middle 80% of its filled states, over all its element's atoms, and its marks are the means around their 10% and 90% points. Its count includes its share of the bonds, so a formally empty shell has one too.", "What a shell has below the lowest energy that is counted, as in the 2s bands of N, O and F, is left out, so its count can be short.", "Energies are from the valence-band top, and states are counted down to −12 eV, or −17 for Hg 5d. A shell may have gaps between its marks, so its centre is a mean and needn't be a level. Weight in a distant band can pull a mark far out, and the centre too.", "The shares of the highest filled and the lowest empty state are means over any states that are degenerate with them. Those within 0.3 eV can differ, since a flatter band nearby can outweigh that state.", "The rest of the states lies in shells that aren't named, such as most elements' outer s, or in no orbital, as between the atoms. Most metals' empty p shells aren't projected on, so their neighbours' counts and shares take in part of that weight.", "These states are calculated without spin–orbit coupling, which would split Hg 5d.", "The remaining notes are on the crystal's structure and ground state.", "The gap in r²SCAN+rVV10 is typically 20 to 30% too narrow, by our tests."], "structure": {"cell": {"a": 7.413, "b": 8.23, "c": 10.598, "alpha": 97.63, "beta": 98.84, "gamma": 98.98}, "sites": [["Hg", "1a", 0, 0, 0], ["Hg", "2i", 0.36, 0.7739, 0.8744], ["C", "2i", 0.1381, 0.6106, 0.3119], ["C", "2i", 0.1503, 0.7403, 0.4161], ["C", "2i", 0.1893, 0.462, 0.334], ["C", "2i", 0.2123, 0.7203, 0.5409], ["C", "2i", 0.2543, 0.4372, 0.4609], ["C", "2i", 0.2663, 0.569, 0.5663], ["C", "2i", 0.3083, 0.2874, 0.4896], ["C", "2i", 0.3705, 0.2727, 0.6154], ["C", "2i", 0.3802, 0.4093, 0.7138], ["C", "2i", 0.4491, 0.3933, 0.8472], ["N", "2i", 0.329, 0.5513, 0.6895], ["N", "2i", 0.471, 0.5168, 0.9395], ["H", "2i", 0.0876, 0.6289, 0.2142], ["H", "2i", 0.1081, 0.856, 0.396], ["H", "2i", 0.179, 0.3614, 0.2545], ["H", "2i", 0.2193, 0.8189, 0.6214], ["H", "2i", 0.3011, 0.1864, 0.4108], ["H", "2i", 0.4147, 0.1604, 0.6418], ["H", "2i", 0.4809, 0.2727, 0.8657], ["Cl", "2i", 0.0931, 0.6779, 0.9651], ["Cl", "2i", 0.1194, 0.0487, 0.8094], ["Cl", "2i", 0.387, 0.038, 0.1702]], "relaxed_in": "r²SCAN+rVV10", "starting_structure": "a measured one from the Crystallography Open Database"}, "values": {"filled_shells": {"Hg 5d": {"electrons_per_atom": 9.9, "centre_eV": -5.47, "lower_mark_eV": -6.2, "upper_mark_eV": -3.5}, "C 2p": {"electrons_per_atom": 2.8, "centre_eV": -4.75, "lower_mark_eV": -9.4, "upper_mark_eV": -0.9}, "N 2p": {"electrons_per_atom": 3.4, "centre_eV": -4.32, "lower_mark_eV": -9.1, "upper_mark_eV": -0.5}, "H 1s": {"electrons_per_atom": 0.7, "centre_eV": -5.63, "lower_mark_eV": -9.6, "upper_mark_eV": -2.9}, "Cl 3p": {"electrons_per_atom": 5.6, "centre_eV": -1.78, "lower_mark_eV": -4.3, "upper_mark_eV": -0.7}}, "shares_within_0.3_eV_of_the_valence_band_top_percent": {"C 2p": 42, "Cl 3p": 30, "N 2p": 17, "Hg 5d": 6, "H 1s": 1, "the rest": 4}, "shares_within_0.3_eV_of_the_conduction_band_bottom_percent": {"C 2p": 68, "N 2p": 29, "Cl 3p": 1, "the rest": 2}, "shares_of_the_highest_filled_state_percent": {"C 2p": 75, "N 2p": 19, "Cl 3p": 4, "Hg 5d": 1, "the rest": 1}, "shares_of_the_lowest_empty_state_percent": {"C 2p": 68, "N 2p": 28, "Cl 3p": 1, "the rest": 3}}, "ground_state": {"method": "r²SCAN+rVV10", "program": "our DFT code", "energy_above_hull_meV_per_atom": 275, "magnetic_order": "none"}, "run_times": {"this_property": ["Our DFT code, r²SCAN+rVV10 single point with density of states (47 atoms, 36 k-points, 336-point k-mesh for the density of states): 2.9 min on 16 vCPUs (Intel Xeon)."]}}